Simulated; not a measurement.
{"formula": "BaDyCuTe3", "space_group": "Cmcm", "property": "orbital make-up of the electronic states", "method": {"name": "r²SCAN+rVV10, with Löwdin's projections of the states", "program": "our DFT code", "known_error": "In our tests on 61 crystals, our DFT code and VASP agreed within 0.05 eV on a centre and 1 point on a share nine times in ten, but another choice of orbitals often changes a share by 10 to 60% of itself, and typically moves a centre by 0.1 eV, or by 0.3 for an early metal's d and 0.7 for a metal's p."}, "notes": ["Our DFT code projects the states on free atoms' orbitals, made orthogonal by Löwdin's method, and our own script averages over energy, so counts and shares are approximate.", "A shell's centre is the mean energy of the middle 80% of its filled states, over all its element's atoms, and its marks are the means around their 10% and 90% points. Its count includes its share of the bonds, so a formally empty shell has one too.", "Energies are from the valence-band top, and states are counted down to −12 eV, or −17 for Ba 5p, Dy 5d, Te 5s and Te 5p. A shell may have gaps between its marks, so its centre is a mean and needn't be a level. Weight in a distant band can pull a mark far out, and the centre too.", "The shares of the highest filled and the lowest empty state are means over any states that are degenerate with them. Those within 0.3 eV can differ, since a flatter band nearby can outweigh that state.", "The rest of the states lies in shells that aren't named, such as most elements' outer s, or in no orbital, as between the atoms. Most metals' empty p shells aren't projected on, so their neighbours' counts and shares take in part of that weight.", "The empty d shell of Ba is projected on for the shares, and not for the counts.", "The d shells of Ba and Dy are wide enough to take in part of the neighbours' states, so their weight in the filled states can be too high.", "These states are calculated without spin–orbit coupling, which would split Ba 5p and Te 5p.", "The remaining notes are on the crystal's structure and ground state.", "Dy is calculated as trivalent, with its 4f electrons held in the core, so their moment and levels are left out. Its PAW file is pslibrary's, regenerated with an added f projector that was set by agreement with VASP.", "r²SCAN+rVV10 puts Cu's and Ag's filled d levels too high, so such a compound's gap is typically 0.6 to 1.1 eV too narrow, and can close.", "With spin–orbit coupling a gap in r²SCAN+rVV10 is usually too narrow, so it needn't be nearer the real one than the gap without.", "The ground state's values with spin–orbit coupling are our DFT code's without it, plus the changes that VASP finds in r²SCAN, since our DFT code can't add it with our PAW files that hold 4f electrons in the core."], "caution": "The crystal's structure or ground state is in some doubt; see the notes after the results.", "values": {"filled_shells": {"Ba 5p": {"electrons_per_atom": 6.0, "centre_eV": -13.72, "lower_mark_eV": -13.9, "upper_mark_eV": -13.1}, "Dy 5d": {"electrons_per_atom": 2.0, "centre_eV": null, "lower_mark_eV": null, "upper_mark_eV": -1.2}, "Cu 3d": {"electrons_per_atom": 9.8, "centre_eV": -2.21, "lower_mark_eV": -3.2, "upper_mark_eV": -1.1}, "Te 5s": {"electrons_per_atom": 1.8, "centre_eV": -11.0, "lower_mark_eV": -11.7, "upper_mark_eV": -9.6}, "Te 5p": {"electrons_per_atom": 4.9, "centre_eV": -2.62, "lower_mark_eV": -4.2, "upper_mark_eV": -0.9}}, "shares_within_0.3_eV_of_the_valence_band_top_percent": {"Te 5p": 71, "Cu 3d": 22, "Dy 5d": 3, "Ba 5d": 2, "the rest": 2}, "shares_within_0.3_eV_of_the_conduction_band_bottom_percent": {"Dy 5d": 50, "Ba 5d": 33, "Te 5p": 6, "Cu 3d": 3, "the rest": 7}, "shares_of_the_highest_filled_state_percent": {"Te 5p": 77, "Cu 3d": 21, "the rest": 1}, "shares_of_the_lowest_empty_state_percent": {"Dy 5d": 50, "Ba 5d": 34, "Cu 3d": 5, "Te 5p": 4, "the rest": 7}}, "structure": {"cell": {"a": 4.401, "b": 14.794, "c": 11.325}, "sites": [["Ba", "4c", 0, 0.2507, 0.25], ["Dy", "4a", 0, 0, 0], ["Cu", "4c", 0, 0.5331, 0.25], ["Te", "4c", 0, 0.9305, 0.25], ["Te", "8f", 0, 0.3628, 0.5609]], "relaxed_in": "r²SCAN+rVV10", "starting_structure": "a calculated one from the Materials Project"}, "ground_state": {"method": "r²SCAN+rVV10", "program": "our DFT code", "energy_above_hull_meV_per_atom": 0, "magnetic_order_without_4f_moments": "none"}, "notes_on_the_results": {"notes": ["Part of Dy 5d lies far down, among the s bands, which pull its lower mark down to −9.7 eV, and can pull its centre too, which comes out at −3.25 eV, so neither is given as a value.", "The highest energy at which Ba 5p holds most of the states is −13.52 eV, and the next band begins 1.50 eV above that.", "The remaining notes are on the crystal's structure and ground state.", "The ground state's band edges weren't searched for again with spin–orbit coupling, so its gap with that may be too wide."]}, "run_times": {"this_property": ["Our DFT code, r²SCAN+rVV10 single point with density of states, 2 runs (12 atoms, 147 k-points, 845-point k-mesh for the density of states): 51 to 52 s each on 16 vCPUs (AMD EPYC).", "Of these, the runs added for the analysis of the shells (methods run: r²SCAN+rVV10) used 14 vCPU-minutes.", "Of these, the runs added for the analysis of the band edges (methods run: r²SCAN+rVV10) used 14 vCPU-minutes.", "A calculation may also rest on runs that weren't added for it."]}}